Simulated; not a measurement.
{"formula": "Sr3Ga2Ge3", "space_group": "Cmcm", "property": "relaxed structure and formation energy", "method": {"name": "r²SCAN", "program": "dft", "known_error": "On alloys and other crystals with few anions or none in our tests, it missed measured formation enthalpies by 0.05 eV per atom and volumes by 1.5% on average. Its competing phases and elements may have used any of our builds. Put on one zero, their energies agreed within 0.13 meV per atom in nine of ten, but about one magnetic run in fifty ended in another state."}, "notes": ["A learned potential took the relaxation's first steps, and DFT finished it. No distortion of lower symmetry was looked for, except any that an order of spins or orbitals brings, so the crystal may be unstable against one.", "The hull is built from a list of measured and predicted phases of these elements, in the same method. Most of those were relaxed by a learned potential and then loosely by DFT, which in a few left the potential's cell as it was.", "The states at the Fermi level are averaged over about 0.1 eV.", "A label such as Sr1 counts that element's sites, in the structure's order.", "The formation energy is relative to fcc Sr (ferromagnetic in r²SCAN, unlike the real metal; the moments lower that metal by about 8 meV per Sr atom), α-Ga and diamond Ge.", "Our list of phases has no other structure of this formula, so none was compared."], "structure": {"cell": {"a": 4.492, "b": 12.024, "c": 15.053}, "sites": [["Sr", "4c", 0, 0.1573, 0.25], ["Sr", "8f", 0, 0.4314, 0.107], ["Ga", "8f", 0, 0.2619, 0.5977], ["Ge", "4c", 0, 0.8559, 0.25], ["Ge", "8f", 0, 0.1428, 0.0471]], "relaxed_in": "r²SCAN", "before_relaxation": {"source": "a calculated one from the Alexandria database", "space_group": "Cmcm", "cell": {"a": 4.508, "b": 12.024, "c": 15.24}, "sites": [["Sr", "4c", 0, 0.1557, 0.25], ["Sr", "8f", 0, 0.4312, 0.1085], ["Ga", "8f", 0, 0.2628, 0.5963], ["Ge", "4c", 0, 0.8563, 0.25], ["Ge", "8f", 0, 0.1346, 0.0466]]}}, "values": {"formation_energy_eV_per_atom": -0.573, "energy_above_hull_meV_per_atom": 84, "cohesive_energy_eV_per_atom": 3.41, "band_gap_eV": 0.0, "states_at_fermi_level_per_eV_per_atom": 0.2, "unenhanced_sommerfeld_coefficient_mJ_per_K2_per_mol_of_atoms": 0.47, "density_g_per_cm3": 5.07, "volume_Å3_per_atom": 25.41, "magnetic_order": "none", "dimensions_of_bonding": 3, "is_polar": false, "nearest_neighbours_Å": {"Ga–Ge": 2.61, "Sr–Ge": 3.06, "Sr–Ga": 3.23}, "neighbours": {"Sr1": "5 Ge (2 at 3.06, 2 at 3.28 and 1 at 3.62 Å), 4 Ga at 3.35 Å and 6 Sr (2 at 3.94 and 4 at 4.13 Å)", "Sr2": "4 Ga (2 at 3.23, 1 at 3.69 and 1 at 3.70 Å), 7 Ge at 3.24 to 3.59 Å and 4 Sr (1 at 3.62, 1 at 3.94 and 2 at 4.13 Å)", "Ga": "4 Ge (1 at 2.61, 2 at 2.63 and 1 at 2.69 Å) and 6 Sr at 3.23 to 3.70 Å", "Ge1": "2 Ga at 2.69 Å (117° apart) and 7 Sr (4 at 3.24, 2 at 3.28 and 1 at 3.62 Å)", "Ge2": "3 Ga (1 at 2.61 and 2 at 2.63 Å) and 6 Sr at 3.06 to 3.59 Å"}, "shortest_distances_of_other_pairs_Å": {"Ge–Ge": 3.7, "Ga–Ga": 3.71}, "lowest_mixture_of_other_formulas": [{"formula": "SrGaGe", "space_group": "P6_3/mmc", "share_of_atoms": 0.75, "formation_energy_eV_per_atom": -0.636, "structure_is_from": "the Materials Project"}, {"formula": "SrGe", "space_group": "Cmcm", "share_of_atoms": 0.25, "formation_energy_eV_per_atom": -0.721, "structure_is_from": "the Materials Project"}], "energy_above_that_mixture_meV_per_atom": 84}, "notes_on_the_results": {"notes": ["No moments survive from a start with parallel spins.", "It has no gap, as the valence and conduction bands overlap, by at least 0.39 eV."]}, "run_times": {"relaxation_and_ground_state": ["The learned potential PET-MAD, first guess at the structure, which DFT may not use (16 atoms): 16 s on 4 vCPUs (AMD EPYC).", "r²SCAN single point, 2 runs (16 atoms): 14 s (96 k-points, light settings) and 1.8 min (24 k-points, spin-polarised) on 4 vCPUs.", "r²SCAN single point, 2 runs (16 atoms): 9 s (240 k-points) and 16 s (96 k-points, spin-polarised, light settings) on 16 vCPUs (AMD EPYC).", "r²SCAN relaxation (16 atoms, 108 k-points, 8 steps): 21 s on 16 vCPUs (AMD EPYC).", "r²SCAN single point with band energies, 3 runs (16 atoms, 180 k-points): from 12 s (bands at 25 k-points) to 32 s (bands at 130 k-points) on 16 vCPUs (AMD EPYC), summing to 59 s.", "Together these used 37 vCPU-minutes."]}}